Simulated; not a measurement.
{"formula": "Na(N2H4)2(BH4)", "space_group": "Cc", "property": "electric field gradients and quadrupole couplings", "method": {"name": "r²SCAN", "program": "dft", "known_error": "In our tests on 74 crystals, 83 quadrupole couplings of various elements lay typically 10% from the measured ones, and within 25% four times in five, though small ones can be far off."}, "notes": ["The gradients are for atoms at rest. Vzz is the tensor's principal value of largest size. A coupling is the size of eQVzz/h, for the isotope's tabulated quadrupole moment Q (Stone, IAEA, INDC(NDS)-0833, 2021). A site's number counts its element's sites in the structure's order.", "Our tests had no ²H, and no ¹⁴N in a molecule. Where water or a CH₃, NH₃ or NH₄ group turns, a measured coupling is an average, and can be far smaller.", "The remaining notes are on the crystal's structure and ground state.", "The gap in r²SCAN is typically 20 to 30% too narrow, by our tests."], "structure": {"cell": {"a": 6.333, "b": 11.392, "c": 8.457, "beta": 101.6}, "sites": [["Na", "4a", 0, 0.077, 0.0011], ["B", "4a", 0.2232, 0.2515, 0.2496], ["N", "4a", 0.1973, 0.0924, 0.6558], ["N", "4a", 0.2127, 0.434, 0.668], ["N", "4a", 0.2918, 0.4086, 0.837], ["N", "4a", 0.2856, 0.0778, 0.8261], ["H", "4a", 0.0664, 0.2671, 0.14], ["H", "4a", 0.0751, 0.3874, 0.628], ["H", "4a", 0.0739, 0.1505, 0.6486], ["H", "4a", 0.1716, 0.373, 0.8855], ["H", "4a", 0.1712, 0.4797, 0.1619], ["H", "4a", 0.1683, 0.2473, 0.3803], ["H", "4a", 0.3085, 0.1323, 0.6023], ["H", "4a", 0.3119, 0.1597, 0.2255], ["H", "4a", 0.3362, 0.007, 0.3398], ["H", "4a", 0.3474, 0.3331, 0.2513], ["H", "4a", 0.405, 0.3448, 0.8411], ["H", "4a", 0.4192, 0.1293, 0.8564]], "relaxed_in": "r²SCAN", "starting_structure": "a calculated one from the Materials Cloud three-dimensional crystals database, as copied in the data set Massive Atomic Diversity"}, "values": {"sites": {"Na": {"Vzz_1e21_V_per_m2": -0.74, "asymmetry": 0.17, "isotope": "23Na", "quadrupole_coupling_size_MHz": 1.87, "highest_NQR_line_MHz": 0.939}, "B": {"Vzz_1e21_V_per_m2": 0.09, "asymmetry": 0.52, "Vzz_axis": "at 79° to the line to its nearest atom, an H", "isotope": "11B", "quadrupole_coupling_size_MHz": 0.088, "highest_NQR_line_MHz": 0.046}, "N1": {"Vzz_1e21_V_per_m2": -11.0, "asymmetry": 0.72, "isotope": "14N", "quadrupole_coupling_size_MHz": 5.41, "highest_NQR_line_MHz": 5.04}, "N2": {"Vzz_1e21_V_per_m2": -11.1, "asymmetry": 0.68, "isotope": "14N", "quadrupole_coupling_size_MHz": 5.47, "highest_NQR_line_MHz": 5.04}, "N3": {"Vzz_1e21_V_per_m2": -11.1, "asymmetry": 0.7, "isotope": "14N", "quadrupole_coupling_size_MHz": 5.48, "highest_NQR_line_MHz": 5.06}, "N4": {"Vzz_1e21_V_per_m2": -10.9, "asymmetry": 0.68, "isotope": "14N", "quadrupole_coupling_size_MHz": 5.38, "highest_NQR_line_MHz": 4.95}, "H1": {"Vzz_1e21_V_per_m2": 1.8, "asymmetry": 0.06, "isotope": "2H", "quadrupole_coupling_size_MHz": 0.125, "highest_NQR_line_MHz": 0.095}, "H2": {"Vzz_1e21_V_per_m2": 3.51, "asymmetry": 0.17, "isotope": "2H", "quadrupole_coupling_size_MHz": 0.243, "highest_NQR_line_MHz": 0.192}, "H3": {"Vzz_1e21_V_per_m2": 3.47, "asymmetry": 0.16, "isotope": "2H", "quadrupole_coupling_size_MHz": 0.239, "highest_NQR_line_MHz": 0.189}, "H4": {"Vzz_1e21_V_per_m2": 3.52, "asymmetry": 0.16, "isotope": "2H", "quadrupole_coupling_size_MHz": 0.243, "highest_NQR_line_MHz": 0.192}, "H5": {"Vzz_1e21_V_per_m2": 3.49, "asymmetry": 0.16, "isotope": "2H", "quadrupole_coupling_size_MHz": 0.241, "highest_NQR_line_MHz": 0.191}, "H6": {"Vzz_1e21_V_per_m2": 1.82, "asymmetry": 0.02, "isotope": "2H", "quadrupole_coupling_size_MHz": 0.126, "highest_NQR_line_MHz": 0.095}, "H7": {"Vzz_1e21_V_per_m2": 3.48, "asymmetry": 0.15, "isotope": "2H", "quadrupole_coupling_size_MHz": 0.241, "highest_NQR_line_MHz": 0.19}, "H8": {"Vzz_1e21_V_per_m2": 1.86, "asymmetry": 0.01, "isotope": "2H", "quadrupole_coupling_size_MHz": 0.128, "highest_NQR_line_MHz": 0.097}, "H9": {"Vzz_1e21_V_per_m2": 3.52, "asymmetry": 0.16, "isotope": "2H", "quadrupole_coupling_size_MHz": 0.243, "highest_NQR_line_MHz": 0.192}, "H10": {"Vzz_1e21_V_per_m2": 1.92, "asymmetry": 0.03, "isotope": "2H", "quadrupole_coupling_size_MHz": 0.132, "highest_NQR_line_MHz": 0.1}, "H11": {"Vzz_1e21_V_per_m2": 3.41, "asymmetry": 0.17, "isotope": "2H", "quadrupole_coupling_size_MHz": 0.236, "highest_NQR_line_MHz": 0.187}, "H12": {"Vzz_1e21_V_per_m2": 3.42, "asymmetry": 0.17, "isotope": "2H", "quadrupole_coupling_size_MHz": 0.236, "highest_NQR_line_MHz": 0.187}}}, "ground_state": {"method": "r²SCAN", "program": "dft", "energy_above_hull_meV_per_atom": 227, "magnetic_order": "none"}, "notes_on_the_results": {"notes": ["By Löwdin's projections, B's p orbital along the axis of Vzz holds 0.95 electrons, and the two across it 0.95 each on average. These counts move charge from anions to cations, so they compare only between sites with like neighbours, and to about 0.03 electron. In our tests an imbalance of under 0.2 electron followed the gradient poorly."]}, "run_times": {"this_property": ["r²SCAN single point with electric field gradients (36 atoms, 144 k-points): 10 s on 16 vCPUs (AMD EPYC).", "r²SCAN single point (36 atoms, 144 k-points): 16 s on 16 vCPUs (AMD EPYC).", "Together these used 6.9 vCPU-minutes."]}}